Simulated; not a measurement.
{"formula": "C18H20O", "space_group": "P-1", "property": "band gap", "method": {"name": "HSE06, without phonons or spin–orbit coupling, but for the values that name the coupling", "program": "dft", "known_error": ""}, "notes": ["Coordinates of k are in the reciprocal axes of the conventional cell."], "caution": "The crystal's structure or ground state is in some doubt; see the notes after the results.", "structure": {"cell": {"a": 6.698, "b": 9.964, "c": 11.115, "alpha": 67.95, "beta": 76.35, "gamma": 85.64}, "sites": [["C", "2i", -0.0111, 0.3499, 0.3657], ["C", "2i", 0.0594, 0.432, 0.8177], ["C", "2i", 0.1125, 0.5753, 0.7355], ["C", "2i", 0.0784, 0.8989, 0.1503], ["C", "2i", 0.0967, 0.637, 0.203], ["C", "2i", 0.1673, 0.3569, 0.9286], ["C", "2i", 0.1437, 0.4175, 0.3889], ["C", "2i", 0.1801, 0.8698, 0.5938], ["C", "2i", 0.1578, 0.7894, 0.1129], ["C", "2i", 0.1982, 0.5614, 0.3058], ["C", "2i", 0.2545, 0.3368, 0.4971], ["C", "2i", 0.3071, 0.8099, 0.9856], ["C", "2i", 0.388, 0.9464, 0.8962], ["C", "2i", 0.3702, 0.6316, 0.3272], ["C", "2i", 0.3766, 0.6894, 0.9523], ["C", "2i", 0.3978, 0.1609, 0.2502], ["C", "2i", 0.5326, 0.9607, 0.7797], ["C", "2i", 0.4771, 0.2965, 0.1635], ["H", "2i", -0.0275, 0.8771, 0.2458], ["H", "2i", 0.0701, 0.349, 0.0254], ["H", "2i", 0.1246, 0.8557, 0.6988], ["H", "2i", 0.1147, 1.0115, 0.0888], ["H", "2i", 0.1703, 0.9832, 0.5318], ["H", "2i", 0.2324, 0.6278, 0.753], ["H", "2i", 0.2021, 0.2246, 0.5473], ["H", "2i", 0.3073, 0.4152, 0.9144], ["H", "2i", 0.2091, 0.2466, 0.9356], ["H", "2i", 0.2308, 0.3867, 0.5717], ["H", "2i", 0.3399, 0.8351, 0.578], ["H", "2i", 0.3393, 0.0423, 0.9185], ["H", "2i", 0.3213, 0.6571, 0.4174], ["H", "2i", 0.2821, 0.1505, 0.3397], ["H", "2i", 0.3154, 0.583, 0.0191], ["H", "2i", 0.4204, 0.3378, 0.4569], ["H", "2i", 0.4225, 0.7317, 0.2437], ["H", "2i", 0.4229, 0.3915, 0.1863], ["H", "2i", 0.5015, 0.5598, 0.3406], ["H", "2i", 0.4057, 0.933, 0.2873], ["O", "2i", 0.0537, 0.7924, 0.5546]], "relaxed_in": "r²SCAN+rVV10", "starting_structure": "a measured one from the Crystallography Open Database"}, "values": {"band_gap_eV": 3.89, "gap_type": "indirect", "valence_top_at": "zone-boundary point k = (0.5, −0.5, 0)", "conduction_bottom_at": "zone-boundary point k = (0, 0, 0.5)", "least_direct_gap_eV": 3.97, "least_direct_gap_at": "zone-boundary point k = (0, 0, 0.5)", "band_gap_with_spin_orbit_eV": 3.89}, "ground_state": {"method": "r²SCAN+rVV10", "program": "dft", "energy_above_hull_meV_per_atom": 147, "band_gap_eV": 3.06, "magnetic_order": "none"}, "notes_on_the_results": {"notes": ["Spin–orbit coupling doesn't change the gap in r²SCAN on this structure, and so is taken not to change HSE06's.", "The remaining notes are on the crystal's structure and ground state.", "Its volume ends 9% smaller and its cell's a ends 8% shorter than in the measured structure from which it began. The calculation leaves out thermal and zero-point expansion."]}, "run_times": {"this_property": ["HSE06 single point with band energies (78 atoms, 12 k-points, bands at 6 k-points): 31 s on 32 vCPUs (AMD EPYC).", "r²SCAN single point, 2 runs (78 atoms): 8 s (16 k-points) and 14 s (60 k-points) on 16 vCPUs.", "r²SCAN single point with band energies, 3 runs (78 atoms, 16 k-points): from 18 s (bands at 15 k-points) to 36 s (bands at 44 k-points) on 16 vCPUs (Intel Xeon), summing to 82 s.", "r²SCAN+SOC single point with band energies (78 atoms, 16 k-points, with a search for the band edges over many further k-points): 53 s on 16 vCPUs (Intel Xeon).", "Together these used 58 vCPU-minutes.", "Of these, the runs added for a study of the band edges with spin–orbit coupling (methods run: r²SCAN, r²SCAN+SOC) used 42 vCPU-minutes.", "A calculation may also rest on runs that weren't added for it."]}}